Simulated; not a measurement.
{"material": "amorphous SiO₂/largely crystalline HfO₂ with an oxide layer of Sn, at 10.9×10¹⁴ cations/cm²", "family": "thinner and thicker dipole layers between amorphous silica and largely crystalline hafnia", "design": {"dopant": "Sn", "codopant": null, "share": 50, "cations": 12}, "added_cations_1e14_per_cm2": {"Sn": 10.88}, "method": "Learned potentials made this structure. NEP89 quenched the two films, and PET-MAD relaxed them, and then, with every mass set to 25 u, melted the middle of the stack at 5000 K, held it at 3200 K for 4.5 ps, cooled it to 1400 K in 9 ps and then to 100 K, and relaxed it. r²SCAN at 500 eV (PAW, Γ point, dipole correction) then relaxed it for up to 12 steps, towards 0.12 eV/Å. Atoms tagged 0 stayed where the potentials put them, and those tagged 2 moved as one body. The undoped stacks' and crystalline oxides' values were calculated beforehand in the DFT code, with the same PAW files. A threshold shift is the vacuum step of a blank, which is the same stack with a layer of HfO₂, less this stack's. The blank's layer has as many cations as this one. What HSE06 adds to the blank is taken from a blank with eight. No cell was tested for whether bonds still join the silica to the hafnia.", "check_against_measurements": "At this dose the method failed its check. With La, Al and Y, mean shifts from the blank were 0.37 V off, where predicting no shift gives 0.29, though the three came out in the measured order. From the stack with no layer, which wasn't the check's zero, they were 0.20 V off. The measured values were interpolated or scaled from other doses, and the other elements and quantities are unchecked at this one. No measured shift was compared for Sn.", "limits": "There is no silicon channel, gate metal or fixed charge, and the layer was put at the interface by hand. The potentials have no explicit long-range electrostatics. PET-MAD's energies favour large dipoles more than r²SCAN's do, so it probably exaggerates differences between layers. The slab's free faces can set its gap. The melt's height is fixed by an assumed volume for each oxide, which the added thickness mostly repeats.", "note": "This is one small glass. Its step scatters from glass to glass by 0.6 to 1.2 V, depending on the layer, so only the mean of many is a prediction. A state's shares are as the DFT code divides it among the atoms, and another division would give other shares.", "zero_of_the_shifts": "The blank only adds HfO₂ to HfO₂, which should shift nothing, yet its vacuum step lies 0.41 ± 0.05 V from that of the stack with no layer, for an unknown cause. So the zero of these shifts is unsure by about that much, and those from the blank were mostly more negative than the measured ones.", "threshold_shift_of_all_cells_V": {"mean": 0.073, "standard_error": 0.07, "cells": 122, "mean_from_the_stack_with_no_layer": 0.473}, "r2SCAN": {"vacuum_step_hafnia_less_silica_eV": -2.097, "slab_gap_eV": 2.77, "highest_filled_state_shares": {"O": 0.97, "Si": 0.03, "Hf": 0.0, "Sn": 0.01}, "lowest_empty_state_shares": {"O": 0.58, "Si": 0.01, "Hf": 0.05, "Sn": 0.35}, "threshold_shift_V": 0.628, "largest_force_left_eV_per_angstrom": 0.107, "dopants": {"Sn": {"effective_coordination_number": 5.15, "oxygen_bond_angstrom": 2.031, "share_of_its_oxygens_on_Si": 0.36, "share_of_its_oxygens_on_Hf": 0.53}}, "Si_O_Si_bridges": 39, "oxygens_on_one_Si": 18, "O_O_bonds": 0}, "structure_from_the_learned_potentials": {"cell_angstrom": [10.5, 10.5, 31.0], "elements": "O O Si O O O O O O O Si O O O Si Si O O Si Si O O Si Si O O Si O Si Si O Si Si Si Si Si O Si Si O Si O Si O O O O O Si O O O O O O Si O O O O O O O Si O O Si O O O O O O Hf Hf Hf O O O Hf O O O O O Hf O O O Hf Hf Hf O O O Hf O O O O O Hf O O O O O O O Hf O O O O Hf O Hf O O Hf Hf O O O Hf O O O O O Hf O Hf Hf Hf Hf O Hf O O O Hf O Hf O O Sn Sn O O O Sn O O O O Sn Sn Sn O O O O Sn O O O O O Sn Sn O O O O O Sn O Sn Sn", "tags": "101000101101001011110110100000111000111111111010111100001000001000010111221122212111221111121222212112122121221211111212211122222221111211122221111111111111111111111111111111111111", "positions_angstrom": [[8.464, 8.854, 10.174], [10.096, 2.97, 6.232], [1.131, 9.999, 11.651], [10.276, 7.886, 8.355], [8.275, 9.634, 7.712], [0.673, 5.413, 7.474], [8.282, 5.062, 10.483], [6.567, 9.819, 5.567], [1.242, 6.38, 9.915], [4.48, 4.145, 18.548], [7.968, 6.648, 6.581], [4.639, 6.098, 16.774], [10.433, 0.871, 7.776], [6.603, 4.826, 8.573], [7.231, 8.273, 16.854], [10.237, 1.318, 6.222], [1.679, 0.573, 17.24], [9.187, 2.144, 13.406], [8.105, 1.865, 12.243], [2.436, 5.592, 10.682], [8.426, 7.992, 5.725], [4.432, 3.674, 13.353], [5.842, 4.016, 12.649], [3.906, 7.888, 8.131], [3.78, 6.418, 10.911], [9.047, 0.356, 5.597], [1.273, 0.52, 8.608], [5.052, 3.951, 6.751], [8.095, 9.594, 6.099], [8.754, 8.41, 8.664], [5.768, 4.315, 11.038], [4.898, 7.529, 10.729], [3.066, 2.707, 9.756], [2.573, 0.771, 6.068], [4.541, 2.48, 7.202], [5.128, 10.182, 6.232], [2.288, 8.938, 12.119], [0.692, 4.56, 12.69], [8.573, 9.314, 11.742], [1.997, 3.602, 18.196], [6.722, 5.25, 10.125], [5.194, 8.324, 12.128], [2.966, 0.74, 16.222], [2.752, 4.291, 9.798], [3.394, 2.085, 11.169], [2.347, 10.496, 7.503], [8.579, 2.428, 10.771], [4.578, 6.407, 7.982], [9.278, 3.796, 10.25], [2.017, 5.33, 12.204], [6.296, 6.798, 10.4], [10.488, 4.089, 11.295], [7.896, 7.128, 8.15], [5.435, 1.147, 6.914], [3.135, 2.264, 6.406], [9.962, 4.317, 7.194], [7.861, 0.264, 12.007], [4.354, 2.448, 8.809], [2.32, 7.533, 7.892], [6.473, 6.124, 6.224], [8.878, 5.3, 6.471], [1.109, 0.936, 5.387], [4.315, 8.506, 9.582], [0.96, 6.769, 8.368], [9.624, 3.639, 8.641], [4.681, 8.892, 7.117], [5.628, 5.337, 7.374], [1.772, 1.993, 9.096], [3.78, 10.468, 5.308], [1.389, 0.832, 12.586], [10.366, 5.535, 13.667], [1.153, 10.164, 9.996], [5.739, 5.608, 23.681], [6.994, 2.106, 25.263], [5.731, 2.405, 17.93], [5.966, 2.179, 21.466], [8.462, 5.61, 23.868], [5.74, 2.106, 23.681], [5.702, 0.357, 25.638], [3.334, 7.511, 20.251], [5.7, 7.363, 25.637], [9.848, 0.146, 21.992], [9.869, 0.499, 18.356], [7.141, 0.505, 21.487], [0.447, 3.858, 25.629], [9.578, 7.358, 24.156], [1.857, 7.276, 21.687], [9.832, 3.899, 22.019], [6.444, 5.383, 13.332], [4.061, 8.07, 16.522], [8.604, 3.85, 20.312], [6.996, 9.105, 25.263], [1.79, 1.781, 19.877], [3.214, 2.109, 23.877], [5.742, 9.103, 23.679], [9.576, 3.858, 24.155], [0.448, 0.358, 25.63], [7.137, 7.326, 21.703], [8.464, 9.107, 23.869], [4.536, 3.925, 21.68], [7.256, 1.814, 16.801], [4.326, 7.361, 24.167], [10.486, 10.27, 14.935], [8.143, 7.356, 25.686], [2.888, 3.858, 25.689], [4.567, 7.346, 22.034], [5.7, 3.86, 25.638], [2.446, 5.544, 19.873], [8.141, 3.858, 25.681], [1.739, 9.107, 25.262], [9.916, 8.858, 19.993], [0.446, 7.358, 25.63], [2.406, 1.677, 15.001], [8.907, 5.154, 16.048], [5.936, 5.642, 21.545], [9.505, 1.982, 20.424], [0.606, 1.986, 21.647], [0.49, 5.602, 23.673], [7.315, 5.44, 19.896], [1.74, 5.606, 25.261], [6.995, 5.608, 25.262], [9.82, 7.319, 22.016], [7.533, 7.142, 18.033], [4.444, 1.835, 19.903], [9.577, 0.359, 24.157], [3.212, 9.111, 23.877], [2.888, 0.359, 25.692], [3.212, 5.61, 23.875], [0.487, 2.106, 23.675], [8.143, 0.357, 25.684], [4.328, 0.359, 24.168], [2.103, 9.211, 20.059], [8.554, 7.3, 20.244], [0.704, 9.018, 21.58], [6.046, 9.169, 21.52], [4.328, 3.861, 24.166], [8.208, 9.507, 17.001], [3.106, 3.521, 20.074], [1.779, 3.731, 21.607], [0.489, 9.103, 23.675], [8.46, 2.107, 23.869], [1.741, 2.108, 25.261], [2.886, 7.358, 25.69], [0.746, 5.562, 21.53], [9.858, 5.624, 20.08], [4.238, 1.37, 16.987], [0.004, 6.12, 15.556], [2.839, 5.398, 17.695], [7.265, 7.541, 15.416], [4.613, 9.238, 20.108], [1.315, 3.249, 13.462], [8.503, 3.342, 16.634], [6.812, 2.706, 12.756], [1.858, 5.65, 16.019], [5.045, 6.418, 19.799], [7.114, 3.848, 21.837], [6.461, 7.31, 13.628], [0.589, 2.149, 18.049], [0.347, 1.587, 14.286], [4.603, 7.85, 14.502], [4.408, 0.601, 13.384], [10.166, 9.446, 12.026], [7.432, 9.094, 19.956], [3.185, 2.165, 13.097], [9.494, 3.444, 18.407], [10.294, 2.44, 16.107], [6.688, 4.134, 17.273], [1.859, 0.36, 21.998], [2.966, 7.458, 18.135], [6.06, 5.73, 18.208], [10.143, 9.727, 16.757], [4.662, 0.407, 22.07], [6.928, 2.52, 19.631], [5.697, 8.782, 17.173], [3.19, 9.714, 15.618], [7.952, 8.187, 12.703], [3.271, 0.264, 20.537], [0.072, 7.81, 16.561], [8.745, 0.119, 20.142], [3.78, 9.294, 13.346]]}, "structure_after_r2SCAN": {"cell_angstrom": [10.5, 10.5, 31.0], "elements": "O O Si O O O O O O O Si O O O Si Si O O Si Si O O Si Si O O Si O Si Si O Si Si Si Si Si O Si Si O Si O Si O O O O O Si O O O O O O Si O O O O O O O Si O O Si O O O O O O Hf Hf Hf O O O Hf O O O O O Hf O O O Hf Hf Hf O O O Hf O O O O O Hf O O O O O O O Hf O O O O Hf O Hf O O Hf Hf O O O Hf O O O O O Hf O Hf Hf Hf Hf O Hf O O O Hf O Hf O O Sn Sn O O O Sn O O O O Sn Sn Sn O O O O Sn O O O O O Sn Sn O O O O O Sn O Sn Sn", "tags": "101000101101001011110110100000111000111111111010111100001000001000010111221122212111221111121222212112122121221211111212211122222221111211122221111111111111111111111111111111111111", "positions_angstrom": [[8.397, 8.778, 10.167], [10.096, 2.97, 6.232], [1.12, 9.798, 11.547], [10.276, 7.886, 8.355], [8.275, 9.634, 7.712], [0.673, 5.413, 7.474], [8.226, 4.874, 10.556], [6.567, 9.819, 5.567], [1.251, 6.354, 9.914], [4.333, 3.576, 18.272], [7.968, 6.648, 6.581], [4.495, 5.585, 16.516], [10.433, 0.871, 7.776], [6.603, 4.826, 8.573], [7.058, 7.794, 16.717], [10.237, 1.318, 6.222], [1.525, 0.065, 17.035], [9.133, 2.033, 13.348], [8.068, 1.701, 12.171], [2.414, 5.553, 10.713], [8.426, 7.992, 5.725], [4.402, 3.443, 13.359], [5.776, 3.799, 12.588], [3.906, 7.888, 8.131], [3.749, 6.396, 10.999], [9.047, 0.356, 5.597], [1.273, 0.52, 8.608], [5.052, 3.951, 6.751], [8.095, 9.594, 6.099], [8.754, 8.41, 8.664], [5.681, 4.151, 10.986], [4.901, 7.453, 10.712], [3.082, 2.665, 9.776], [2.573, 0.771, 6.068], [4.541, 2.48, 7.202], [5.128, 10.182, 6.232], [2.278, 8.746, 12.022], [0.669, 4.33, 12.612], [8.564, 9.15, 11.738], [1.84, 3.063, 17.922], [6.684, 5.111, 10.149], [5.255, 8.296, 12.074], [2.811, 0.271, 16.039], [2.778, 4.248, 9.861], [3.442, 1.955, 11.146], [2.347, 10.496, 7.503], [8.566, 2.255, 10.708], [4.578, 6.407, 7.982], [9.248, 3.652, 10.228], [1.941, 5.231, 12.214], [6.282, 6.658, 10.472], [10.52, 3.88, 11.198], [7.896, 7.128, 8.15], [5.435, 1.147, 6.914], [3.135, 2.264, 6.406], [9.962, 4.317, 7.194], [7.869, 0.095, 12.024], [4.354, 2.448, 8.809], [2.32, 7.533, 7.892], [6.473, 6.124, 6.224], [8.878, 5.3, 6.471], [1.109, 0.936, 5.387], [4.34, 8.456, 9.588], [0.96, 6.769, 8.368], [9.624, 3.639, 8.641], [4.681, 8.892, 7.117], [5.628, 5.337, 7.374], [1.766, 1.969, 9.14], [3.78, 10.468, 5.308], [1.361, 0.634, 12.474], [10.191, 5.22, 13.536], [1.148, 10.065, 9.925], [5.512, 4.991, 23.42], [6.766, 1.489, 25.002], [5.624, 1.879, 17.638], [5.744, 1.574, 21.215], [8.235, 4.993, 23.607], [5.512, 1.489, 23.42], [5.474, -0.26, 25.376], [3.123, 6.917, 19.997], [5.473, 6.746, 25.376], [9.624, -0.467, 21.735], [9.727, -0.017, 18.153], [6.911, -0.086, 21.212], [0.22, 3.241, 25.368], [9.351, 6.741, 23.895], [1.636, 6.681, 21.423], [9.629, 3.302, 21.763], [6.425, 5.143, 13.259], [3.88, 7.545, 16.286], [8.396, 3.26, 20.068], [6.769, 8.488, 25.002], [1.575, 1.24, 19.619], [2.987, 1.492, 23.616], [5.515, 8.486, 23.418], [9.349, 3.241, 23.894], [0.22, -0.26, 25.369], [6.92, 6.713, 21.457], [8.236, 8.49, 23.608], [4.321, 3.336, 21.423], [7.15, 1.342, 16.496], [4.099, 6.744, 23.906], [10.248, 9.989, 14.728], [7.916, 6.739, 25.425], [2.661, 3.241, 25.428], [4.347, 6.74, 21.776], [5.473, 3.243, 25.377], [2.26, 4.964, 19.61], [7.914, 3.241, 25.42], [1.512, 8.49, 25.001], [9.71, 8.261, 19.727], [0.219, 6.741, 25.369], [2.287, 1.317, 14.9], [8.841, 4.757, 16.038], [5.722, 5.033, 21.291], [9.257, 1.384, 20.22], [0.391, 1.403, 21.39], [0.263, 4.985, 23.412], [7.105, 4.84, 19.648], [1.513, 4.989, 25.0], [6.768, 4.991, 25.001], [9.606, 6.72, 21.758], [7.335, 6.617, 17.852], [4.217, 1.255, 19.684], [9.35, -0.258, 23.896], [2.984, 8.494, 23.616], [2.66, -0.258, 25.431], [2.985, 4.993, 23.614], [0.259, 1.489, 23.414], [7.916, -0.26, 25.423], [4.101, -0.258, 23.907], [1.899, 8.624, 19.803], [8.347, 6.703, 20.008], [0.491, 8.421, 21.318], [5.825, 8.556, 21.271], [4.101, 3.244, 23.904], [8.05, 9.008, 16.939], [2.914, 2.949, 19.815], [1.573, 3.142, 21.338], [0.262, 8.486, 23.414], [8.233, 1.49, 23.607], [1.514, 1.491, 25.0], [2.659, 6.741, 25.429], [0.538, 4.965, 21.278], [9.658, 5.029, 19.83], [4.117, 0.806, 16.802], [-0.116, 5.73, 15.412], [2.717, 4.846, 17.443], [7.195, 7.127, 15.265], [4.41, 8.642, 19.851], [1.303, 3.027, 13.388], [8.386, 2.892, 16.371], [6.745, 2.493, 12.663], [1.743, 5.21, 15.792], [4.853, 5.841, 19.548], [6.896, 3.238, 21.588], [6.426, 7.072, 13.462], [0.422, 1.632, 17.832], [0.279, 1.297, 14.12], [4.512, 7.463, 14.303], [4.343, 0.373, 13.382], [10.169, 9.243, 11.948], [7.234, 8.5, 19.749], [3.147, 1.947, 13.054], [9.29, 2.865, 18.202], [10.213, 2.065, 15.934], [6.548, 3.633, 16.984], [1.638, -0.227, 21.717], [2.802, 6.901, 17.898], [5.885, 5.19, 17.955], [9.949, 9.3, 16.504], [4.436, -0.205, 21.816], [6.71, 1.937, 19.369], [5.501, 8.266, 16.97], [3.024, 9.26, 15.379], [7.97, 8.002, 12.695], [3.066, -0.328, 20.268], [0.055, 7.447, 16.323], [8.544, -0.478, 19.881], [3.743, 9.058, 13.284]]}, "run_times": ["melt and quench of 2 cells with the learned potential PET-MAD, 64 runs (180 atoms): 2,368 to 6,278 s each on 4 vCPUs (AMD EPYC, Intel Xeon).", "r²SCAN relaxation, 126 runs (180 atoms): 95 to 953 s each on 16 vCPUs (AMD EPYC, Intel Xeon).", "HSE06 single point, 4 runs (180 atoms): 495 to 912 s each on 16 vCPUs (AMD EPYC, Intel Xeon)."]}